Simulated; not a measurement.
{"formula": "Sn3As2Te2S4", "space_group": "R-3m", "property": "Seebeck coefficient against doping and temperature", "of": {"carriers": "holes"}, "method": {"name": "Boltzmann equation at a constant relaxation time, on HSE06's bands with spin–orbit coupling, as our own script fitted them to its levels and r²SCAN's", "program": "The DFT code and BoltzTraP2 26.3.1", "known_error": "In our tests on five undoped semimetals at 300 K, it had the wrong sign in two, and missed the measured coefficients by 8 to 79 μV/K, while it gave another, Fe₂VAl, a false gap of about 1 eV. In later tests with the DFT code on ScAs and WSi₂, whose bands overlap by over 1 eV, it had the right signs, and missed their small coefficients by up to 7 μV/K. In our tests on 16 doped crystals with gaps under 1 eV in r²SCAN, it missed 66 measured coefficients by 20 μV/K in the median, and nine in ten by under 70. Our checks add no k-points between the lines that a note describes, so a value can occasionally be off by several times what they show, above all where many bands cross near an edge, as in a supercell."}, "notes": ["Each mass is that of one parabolic band with as many holes and the same conductivity or Seebeck coefficient. Those are of the holes alone, and count the undoped crystal's own among them.", "The values without an axis are for grains of all orientations side by side.", "While one sign of carrier conducts, the coefficient depends on how the relaxation time changes with energy, and not on its length. The second set of values has scattering in proportion to the density of states, which in doped crystals missed measurements by more, nearly always falling short, and sometimes had the wrong sign.", "Doping only moves the Fermi level in the static crystal's bands, which is crude at 10²¹ per cm³. Phonon drag and polarons are left out, and whether the crystal can be so doped or so heated isn't calculated.", "The remaining notes are on the crystal's structure and ground state.", "The ground state's two gaps alone don't show whether spin–orbit coupling has inverted the bands."], "caution": "Some of these results are doubtful; see the notes after them.", "values": {"net_doping_per_cm3": [1e+18, 1e+19, 1e+20, 1e+21], "seebeck_coefficient_microvolt_per_K": {"300 K": [412, 264, 94, 35], "600 K": [90, 268, 179, 65], "900 K": [41, 114, 221, 89]}, "seebeck_coefficient_with_scattering_by_density_of_states_microvolt_per_K": {"300 K": [103, 232, 54, -3], "600 K": [-126, 2, 103, 9], "900 K": [-84, -68, 86, 25]}, "seebeck_coefficient_by_axis_microvolt_per_K": {"a": {"300 K": [424, 271, 92, 40], "600 K": [93, 269, 173, 72], "900 K": [36, 110, 217, 94]}, "c": {"300 K": [370, 241, 103, 22], "600 K": [81, 266, 204, 47], "900 K": [58, 131, 234, 71]}}, "conductivity_over_relaxation_time_1e18_per_ohm_m_s": {"300 K": [0.12, 1.1, 9.6, 59], "600 K": [0.72, 1.2, 8.4, 53], "900 K": [2.3, 2.4, 7.4, 48]}, "conductivity_over_relaxation_time_by_axis_1e18_per_ohm_m_s": {"a": {"300 K": [0.15, 1.3, 12, 63], "600 K": [0.84, 1.4, 10, 60], "900 K": [2.8, 2.9, 8.6, 55]}, "c": {"300 K": [0.082, 0.7, 4.7, 49], "600 K": [0.47, 0.71, 5.1, 41], "900 K": [1.4, 1.5, 4.8, 34]}}, "undoped_seebeck_coefficient_microvolt_per_K": {"300 K": 42, "600 K": 51, "900 K": 32}, "undoped_seebeck_coefficient_with_scattering_by_density_of_states_microvolt_per_K": {"300 K": -275, "600 K": -132, "900 K": -85}, "undoped_seebeck_coefficient_by_axis_microvolt_per_K": {"a": {"300 K": 77, "600 K": 53, "900 K": 28}, "c": {"300 K": -51, "600 K": 45, "900 K": 49}}, "undoped_conductivity_over_relaxation_time_1e18_per_ohm_m_s": {"300 K": 0.052, "600 K": 0.71, "900 K": 2.3}, "undoped_conductivity_over_relaxation_time_by_axis_1e18_per_ohm_m_s": {"a": {"300 K": 0.057, "600 K": 0.83, "900 K": 2.8}, "c": {"300 K": 0.043, "600 K": 0.47, "900 K": 1.4}}, "undoped_carriers_of_each_sign_per_cm3": {"300 K": 2e+17, "600 K": 3.6e+18, "900 K": 1.5e+19}, "fermi_level_below_the_valence_band_top_eV": {"300 K": [-0.08, -0.02, 0.08, 0.29], "600 K": [-0.15, -0.09, 0.04, 0.28], "900 K": [-0.17, -0.15, -0.01, 0.26]}, "conductivity_mass_in_electron_masses": {"300 K": [0.25, 0.25, 0.3, 0.48], "600 K": [0.3, 0.31, 0.34, 0.53], "900 K": [0.38, 0.38, 0.4, 0.58]}, "seebeck_mass_in_electron_masses": {"300 K": [0.78, 0.77, 0.72, 1.2], "600 K": [0.82, 0.82, 0.87, 1.1], "900 K": [0.92, 0.93, 0.96, 1.0]}, "highest_power_factor_over_relaxation_time_1e10_W_per_m_K2_s": {"300 K": 12, "600 K": 32, "900 K": 49}, "doping_at_that_power_factor_per_cm3": {"300 K": 5e+20, "600 K": 4e+20, "900 K": 4e+20}, "seebeck_coefficient_at_that_power_factor_microvolt_per_K": {"300 K": 59, "600 K": 110, "900 K": 146}, "with_a_coefficient_of_at_least_100_microvolt_per_K": {"highest_power_factor_over_relaxation_time_1e10_W_per_m_K2_s": {"300 K": 10}, "doping_at_that_power_factor_per_cm3": {"300 K": 4e+19}, "seebeck_coefficient_at_that_power_factor_microvolt_per_K": {"300 K": 162}}, "gap_of_these_bands_eV": 0.18}, "structure": {"cell": {"a": 3.999, "c": 59.01}, "sites": [["Sn", "3a", 0, 0, 0], ["Sn", "6c", 0, 0, 0.2751], ["As", "6c", 0, 0, 0.4461], ["Te", "6c", 0, 0, 0.1939], ["S", "6c", 0, 0, 0.0856], ["S", "6c", 0, 0, 0.3622]], "relaxed_in": "r²SCAN+rVV10", "starting_structure": "a calculated one, made by putting other elements into a structure from the Materials Project or the Crystallography Open Database and relaxing it with the learned potential PET-OMat"}, "ground_state": {"method": "r²SCAN+rVV10", "program": "dft", "energy_above_hull_meV_per_atom": 87, "magnetic_order": "none"}, "notes_on_the_results": {"notes": ["The bands are r²SCAN's, corrected by a fit to HSE06's own levels at 35 k-points. Near the edges the fit misses a point that is left out of it by about 5 meV, on average.", "The bands have a gap of 0.18 eV, against a gap of 0.10 eV in r²SCAN with spin–orbit coupling.", "The sums count the calculated bands' states within 1.2 eV of the band edges, with BoltzTraP2's limit on the Fermi function's argument (fd._FD_XMAX) set to 60. For the second set, our script finds the mean squared velocity at each energy in bins of 0.005 meV, on up to eight randomly shifted k-meshes.", "BoltzTraP2 interpolated the bands from 1,737 k-points that symmetry leaves distinct, and misses further points near the edges by about 1 meV. The crystal's lattice planes lie up to 19.7 Å apart, so each k-point near a band edge was put on a line of 16 across the zone, at right angles to those planes. As a check, the sums were repeated with lines of half as many, and with a Fourier series that is smoother from one line to the next, and on a coarser mesh of the interpolated bands, each time with other random shifts. That changes the given tables of Seebeck coefficients and conductivities by 3% or less, with a coefficient's size taken as at least 86 μV/K and at most 500.", "The undoped crystal's own electrons and holes change the coefficient by 10 μV/K or more up to 10¹⁸ per cm³ at 300 K, up to 10¹⁹ at 600 K and up to 10²⁰ at 900 K, and the second set's often at heavier doping and lower temperature too. Those values hang on the gap, and on giving electrons and holes the same relaxation time.", "The undoped values hang on the gap, and the coefficient above all on the assumption that electrons and holes have the same relaxation time. At 300, 600 and 900 K the two sets disagree even in its sign, so the bands alone don't settle it.", "The highest power factor is sought among the dopings of 10¹⁷ to 10²¹ per cm³ that give the coefficient the carriers' own sign, and leave the Fermi level within 0.5 eV of the gap. At 300 K its coefficient is under 100 μV/K in size, so the carriers' own conduction of heat would leave a poor thermoelectric.", "The remaining notes are on the crystal's structure and ground state.", "In r²SCAN+rVV10, a gap as narrow as this crystal's is often half the real one, or less."]}, "run_times": {"this_property": ["r²SCAN single point, 2 runs (11 atoms): 7 s (49 k-points) and 14 s (196 k-points) on 4 vCPUs (AMD EPYC).", "r²SCAN single point with band energies (11 atoms, 100 k-points, bands at 64 k-points): 9 s on 16 vCPUs (AMD EPYC).", "r²SCAN single point with band energies, 5 runs (11 atoms, 100 k-points): from 10 s (bands at 38 k-points) to 16 s (bands at 29 k-points) on 4 vCPUs (AMD EPYC), summing to 66 s.", "r²SCAN+SOC single point with band energies, 8 runs (11 atoms, 100 k-points): from 6 s (bands at 3 k-points) to 56 s (bands at 99 k-points) on 16 vCPUs, summing to 2.7 min.", "Gaussian-process model of a hybrid's correction to the bands, 3 runs: 1 to 2 s each on 4 vCPUs (AMD EPYC), summing to 4 s.", "HSE06+SOC single point with band energies, 3 runs (11 atoms, 25 k-points, light settings): from 4.9 min (bands at 9 k-points) to 6.3 min (bands at 12 k-points) on 16 vCPUs (Intel Xeon), summing to 17 min.", "r²SCAN+SOC single point with band energies, 14 runs (11 atoms, 100 k-points): from 33 s to 1.7 min (both of those: bands at 106 k-points) on 16 vCPUs (Intel Xeon), summing to 14 min.", "BoltzTraP2, band interpolation and Boltzmann transport, 4 runs (11 atoms, 8 bands): from 52 s (877 irreducible k-points) to 1.8 min (1,737 irreducible k-points) on 4 vCPUs (AMD EPYC), summing to 5.6 min.", "Together these used 9.4 vCPU-hours."]}}